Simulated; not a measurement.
{"formula": "InP", "space_group": "F-43m", "property": "a dopant's or impurity's charge states, levels and formation energy", "of": {"defect": "Gd on In's site"}, "series": ["Guests on In's site in InP (F-43m)", "Gd on In's site in different crystals"], "results": {"r²SCAN+rVV10": {"method": {"name": "r²SCAN+rVV10 supercell at one k-point, searched from several starting structures in PBEsol, corrected for its size, and set against HSE06's band edges, with the energies of the states that are stable or nearly so from a larger supercell of 128 atoms at four k-points, with the 4f electrons of Gd held in the core, as many as Gd³⁺ has", "program": "VASP 6.6.1 for the supercells and the alignment of the band edges, and our DFT code for the host's permittivities, gap in HSE06 and competing phases, with our own scripts for the search, the relaxations and the size correction", "known_error": "As it's run here, against 16 measured levels of s and p elements on a site (12 in Si or Ge), this method was 0.09 eV off on average, or 7% of the gap (34% at worst), where guessing mid-gap is 31% off. That passed our mark. It gave no value for 2 more. The tests of the method as it's run here weren't blind: the calculation, and our rules for which values count, were refined after results on those cases had been seen, though nothing was fitted to them. Any level at which the 4f shell of Gd gains or loses an electron is missing, and so is any charge that needs one. Formation energies were checked only for 8 interstitial 3d metals in Si, and were 0.43 eV (16%) from measured ones on average, and mostly too low.", "formation_energies": "They are VASP's, all raised by 0.05 eV, which is our DFT code's difference from it on single points at a charge of 0, each with its own elements. That is because VASP's PAW files here are lighter."}, "values": {"host_band_gap_in_HSE06_eV": 1.42, "stable_charges": [0], "transition_levels": [], "formation_energy_with_fermi_level_at_valence_band_top_eV": {"0": 1.78}, "formation_energy_with_fermi_level_in_mid_gap_eV": 1.78, "growth_for_these_energies": {"favours_the_defect": "most", "chemical_potentials_from_elements_at_0_K_eV": {"Gd": -3.01, "In": 0.0}, "in_equilibrium_with": ["solid GdP from the Materials Project"]}}, "bader_charges": {"method": "Bader's partition of r²SCAN+rVV10's density in our DFT code, on VASP's structures and spins, in units of e. They are usually much smaller than formal charges.", "by_the_cell's_charge": {"0": {"guest": 1.72, "atom_that_it_replaces": 0.97, "nearest_neighbours": [{"element": "P", "count": 4, "mean_charge": -1.16, "in_the_perfect_crystal": -0.97}]}}}, "second_code": {"method": "Our DFT code repeated the stable states in r²SCAN+rVV10 as single points on VASP's structures and spins, with its own PAW files and its own energies of the elements. It then searched each for a lower electronic state, with the spin free and the atoms held. The structures, the band edges, any change in a larger supercell and any hydrogen-like estimate are taken from the first calculation, so those aren't checked.", "formation_energy_from_the_elements_in_mid_gap": {"VASP_eV": -1.27, "dft_eV": -1.23, "difference_as_percent": 3.7}, "search_by_charge": {"0": "It found no state more than 0.05 eV lower."}}}, "HSE06": {"method": {"name": "HSE06 supercell at one k-point, with the atoms relaxed from where r²SCAN+rVV10 left them after a search in PBEsol, and corrected for its size, with r²SCAN+rVV10's changes of energy in a larger supercell of 128 atoms at four k-points, with the 4f electrons of Gd held in the core, as many as Gd³⁺ has", "program": "Our DFT code, after the semilocal runs in VASP 6.6.1, with our own scripts for the search, the relaxations and the size correction", "known_error": "As it's run here, against 18 measured levels of s and p elements on a site (13 in Si or Ge), this method was 0.08 eV off on average, or 9% of the gap (36% at worst), and mostly too high, where guessing mid-gap is 32% off. That passed our mark. The tests of the method as it's run here weren't blind: the calculation, and our rules for which values count, were refined after results on those cases had been seen, though nothing was fitted to them. Any level at which the 4f shell of Gd gains or loses an electron is missing, and so is any charge that needs one."}, "values": {"host_band_gap_eV": 1.42, "stable_charges": [0], "transition_levels": []}}, "DD-RSH-CAM": {"method": {"name": "DD-RSH-CAM supercell at one k-point, with the atoms relaxed from where r²SCAN+rVV10 left them after a search in PBEsol, and corrected for its size, with r²SCAN+rVV10's changes of energy in a larger supercell of 128 atoms at four k-points, with the 4f electrons of Gd held in the core, as many as Gd³⁺ has", "program": "Our DFT code, after the semilocal runs in VASP 6.6.1, with our own scripts for the search, the relaxations and the size correction", "known_error": "As it's run here, against 16 measured levels of s and p elements on a site (13 in Si or Ge), this method was 0.10 eV off on average, or 10% of the gap (42% at worst), and mostly too high, where guessing mid-gap is 31% off. That passed our mark. It gave no value for 2 more. The tests of the method as it's run here weren't blind: the calculation, and our rules for which values count, were refined after results on those cases had been seen, though nothing was fitted to them. Any level at which the 4f shell of Gd gains or loses an electron is missing, and so is any charge that needs one."}, "values": {"host_band_gap_eV": 1.45, "stable_charges": [0], "transition_levels": []}}}, "formation_energy_from_the_elements_in_mid_gap": {"about": "The guest comes from its element at 0 K, and any atom that it replaces returns to its own, so no compound limits their chemical potentials. The Fermi level is in the middle of HSE06's gap, and each method has its own lowest charge there. The elements have r²SCAN's structures and magnetic orders in each method, but for weak moments and moves worth under 0.05 eV, and any change that r²SCAN found in a larger supercell is added in each. Unless it's noted otherwise, the r²SCAN and rev-vdW-DF2 values are VASP's, shifted by our DFT code's difference from it on single points in r²SCAN. The HSE06 value comes from the same code and supercells as its levels, with no dispersion forces. The rev-vdW-DF2 value comes from single points in VASP on r²SCAN's structures and spins, at each charge within 0.5 eV of the lowest in r²SCAN. HSE06's and rev-vdW-DF2's formation energies haven't been checked against measurements. The 4f electrons of Gd are held in the core, in the metal too, which may move all these values alike by some tenths of an eV.", "r²SCAN+rVV10": {"program": "VASP, shifted towards our DFT code", "charge": 0, "energy_eV": -1.23}, "HSE06": {"program": "our DFT code", "charge": 0, "energy_eV": -1.24, "by_charge_with_fermi_level_at_valence_band_top_eV": {"0": -1.24}}, "rev-vdW-DF2": {"program": "VASP, shifted towards our DFT code", "charge": 0, "energy_eV": -1.05}, "agreement": {"on_the_sign": "they agree", "spread_eV": 0.19, "spread_as_percent_of_the_mean_size": 16}}, "explaining_quantities": {"about": "These are for the first supercell, and the charges that came out stable, except those whose energy is only an estimate. Each functional relaxes from the last one's structure, and stops once it's predicted to gain under 8 meV more (16 in r²SCAN, after its first step), so distances may be a few hundredths of an Å off its own minimum, or still the last one's. One k-point can split bonds that should be equal, by as much as 6% for a soft centre in a narrow gap, and so a splitting of that size doesn't show a real distortion. A guest's move off its site may be false too. Orbitals are Kohn–Sham ones at the supercell's one k-point, which misses the band edges, and count from that functional's own valence-band top with no correction for the cell's charge, so they aren't transition levels. The nearest atoms needn't all be bonded.", "host_band_edges_on_r²SCAN+rVV10's_structure_with_the_mean_potentials_aligned": {"r²SCAN+rVV10": {"valence_band_top_eV": 0.0, "conduction_band_bottom_eV": 1.06}, "HSE06": {"valence_band_top_eV": -0.24, "conduction_band_bottom_eV": 1.18}}, "host_static_permittivity_in_r²SCAN_principal_values": [12.5, 12.5, 12.5], "r²SCAN+rVV10": {"moments_and_shares": "within VASP's atomic spheres", "nearest_atoms_of_the_replaced_atom_Å": {"P": [2.54, 2.55, 2.55, 2.55]}, "by_charge": {"0": {"nearest_atoms_Å": {"P": [2.68, 2.68, 2.7, 2.71]}, "largest_move_of_a_host_atom_Å": 0.22, "the_cell's_moment_μB": 0, "highest_filled_orbital": {"eV": -0.14, "percent_on_the_guest": 4}, "lowest_empty_orbital": {"eV": 2.13, "percent_on_the_guest": 3}}}}, "HSE06": {"moments_and_shares": "Hirshfeld's and Voronoi's, in our DFT code", "nearest_atoms_of_the_replaced_atom_Å": {"P": [2.54, 2.55, 2.55, 2.55]}, "by_charge": {"0": {"nearest_atoms_Å": {"P": [2.67, 2.67, 2.69, 2.69]}, "largest_move_of_a_host_atom_Å": 0.2, "the_cell's_moment_μB": 0, "highest_filled_orbital": {"eV": -0.21, "percent_on_the_guest": 2}, "lowest_empty_orbital": {"eV": 2.57, "percent_on_the_guest": 2}}}}, "DD-RSH-CAM": {"moments_and_shares": "Hirshfeld's and Voronoi's, in our DFT code", "nearest_atoms_of_the_replaced_atom_Å": {"P": [2.54, 2.55, 2.55, 2.55]}, "by_charge": {"0": {"nearest_atoms_Å": {"P": [2.67, 2.67, 2.68, 2.69]}, "largest_move_of_a_host_atom_Å": 0.2, "the_cell's_moment_μB": 0, "highest_filled_orbital": {"eV": -0.21, "percent_on_the_guest": 2}, "lowest_empty_orbital": {"eV": 2.65, "percent_on_the_guest": 2}}}}}, "structure": {"host": {"relaxed_in": "r²SCAN+rVV10", "relaxed_by": "our DFT code", "cell": {"a": 5.886}, "sites": [["In", "4a", 0, 0, 0], ["P", "4c", 0.25, 0.25, 0.25]], "starting_structure": "a measured one from the Crystallography Open Database"}, "defect_in_r²SCAN+rVV10": {"supercell_vectors_Å": [[-8.829, 0.0, 8.829], [0.0, 8.829, 8.829], [-8.829, 8.829, 0.0]], "the_16_nearest_atoms_from_the_guest_by_charge_Å": {"0": [["P", -1.63, -1.44, 1.57], ["P", 1.58, -1.44, -1.63], ["P", 1.5, 1.69, 1.49], ["P", -1.52, 1.66, -1.51], ["In", -0.03, -2.83, 2.97], ["In", 2.97, -2.83, -0.03], ["In", -0.02, -2.82, -3.01], ["In", -3.01, -2.82, -0.02], ["In", 2.94, 0.17, 2.94], ["In", -2.97, 0.17, -2.97], ["In", -3.0, 0.17, 2.95], ["In", 2.95, 0.17, -3.0], ["In", -0.03, 3.11, 2.92], ["In", 2.92, 3.11, -0.03], ["In", -2.96, 3.1, -0.02], ["In", -0.02, 3.1, -2.96]]}}}, "notes": {"on all the methods": ["Charges from +2 to −2 were calculated, in a supercell of 54 atoms whose images lie 12.5 Å apart. There, at one mean-value k-point, away from Γ, VASP relaxed 21 defect structures with PBEsol, and then, with r²SCAN+rVV10, the best at each charge that the defect held. A relaxation stops, often at its first step in the second functional, once it is predicted to gain under 4 meV more in the first or 8 meV in the second (16 after its first step), and that gain is counted. One that runs out of steps may have up to 50 meV left. The size correction (after Kumagai and Oba) uses a static permittivity of 12.5. Of the structures in PBEsol, 4 began from random distortions, at a charge of 0. Where PBEsol left other forms near the best there, the lowest few were relaxed in r²SCAN+rVV10 too. That stage found no clearly lower state that is counted.", "The 4f electrons of Gd are held in the core, so any band edge, level or trapping that they would bring is left out.", "An electron that might trap itself beside it wasn't sought.", "Only the nearest neighbours are listed, so longer bonds may be left out.", "Every value leaves out spin–orbit coupling, which in r²SCAN+rVV10 narrows the host's gap by 0.03 eV (3%).", "The host was relaxed with its symmetry kept. On a coarser k-mesh that both codes took, VASP's gap with the supercell's PAW files differs from our DFT code's in HSE06 by −0.004 eV (−0.2%), and in DD-RSH-CAM by −0.016 eV (−1.1%).", "DD-RSH-CAM's share of exact exchange comes from the electronic permittivity in r²SCAN, and wasn't made self-consistent. Fitted to the screening in the random-phase approximation on r²SCAN's bands, its inverse range is 1.20 Å⁻¹.", "The search can still miss a lower structure. In 91 settled defects of a random sample, twelve further random starting structures at each charge that they held lowered the least energy at some Fermi level by over 0.1 eV in 11, in r²SCAN's first supercell. The median of those falls was 0.4 eV (17% of the gap), and the largest 1.9 eV. Counting unstable charges too, 27 of 424 states fell by over 0.1 eV. This record's values include no such further random structures.", "To scale any error here, 0.1 eV is 7.1% of this crystal's gap in HSE06. The tests and other runs of ours that the methods' notes cite mostly used earlier builds of the programs."], "on r²SCAN+rVV10": ["Aligned by the mean electrostatic potential, HSE06's valence-band top lies 0.24 eV below r²SCAN+rVV10's, and its conduction-band bottom 0.12 eV above r²SCAN+rVV10's, whose gap is 1.06 eV with the supercell's settings. Unless it is said below, a deep level stays put while those edges move, so its depth changes by that edge's shift.", "With r²SCAN+rVV10, VASP also relaxed the states that are stable or nearly so in a larger supercell, of 128 atoms whose images lie 16.6 Å apart, and corrected them likewise. That changed their energies by 0.00 eV at 0. In that cell they and the perfect crystal were last relaxed with four k-points in place of one, which by itself changed their energies by up to 0.01 eV. The results include those changes, while the structures are the first cell's. Any other charge takes the change of the nearest one that was repeated. Counting from the valence-band top, the first cell alone gave no level in the gap.", "The defect is neutral at every Fermi level, with no level in the gap.", "At a charge of 0, it has 4 P at 2.68 to 2.71 Å, where In had 4 P at 2.55 Å.", "With the Fermi level at the valence-band top, the formation energy is 3.02 eV at a charge of +2. By these runs that charge is never stable, and in a larger cell the defect may not keep it.", "The chemical potentials rest on energies at 0 K in r²SCAN+rVV10, by our DFT code, of the elements, the host and any competing phases, each relaxed within its symmetry and searched for lower magnetic states in small cells. Those phases were picked from lists of known and predicted crystals by earlier calculations and learned potentials' estimates, so one may have been missed. Unmeasured cells that seem to be only the host with a little of the guest weren't counted.", "The formation energy depends only on the difference between the two chemical potentials, and other pairs may give the same.", "In our DFT code's runs too the 4f electrons of Gd were held in the core, which can put a potential that is counted from the metal some tenths of an eV off."], "on HSE06": ["Our DFT code then relaxed the perfect cell and two of the defect's structures in HSE06, on the same lattice but without dispersion forces. The perfect cell's atoms hardly moved. The valence-band top is the perfect cell's highest level, moved by HSE06's step from its k-point to the true top, and the gap of 1.4 eV is HSE06's by our DFT code.", "At each structure's end our DFT code searched for a lower electronic state, with the net spin free. The atoms were held in that search, so it can miss a state that is lower only once they have moved. For the states that count it found none more than 0.03 eV lower.", "With r²SCAN+rVV10, VASP also relaxed the states that are stable or nearly so in a larger supercell, of 128 atoms whose images lie 16.6 Å apart, and corrected them likewise. That changed their energies by 0.00 eV at 0. In that cell they and the perfect crystal were last relaxed with four k-points in place of one, which by itself changed their energies by up to 0.01 eV. HSE06 wasn't run in that cell, and its energies at those charges are given the same changes. Any other charge takes the change of the nearest one that was repeated.", "The defect is neutral at every Fermi level, with no level found in the gap. No positive state was found to be stable in the gap. No negative state was found to be stable in the gap.", "Counting from the valence-band top, the study from r²SCAN+rVV10's energies, in the same gap, has no level in the gap.", "At a charge of 0, it has 4 P at 2.67 to 2.69 Å, where In had 4 P at 2.55 Å.", "The defect's own relaxation in HSE06 gained 0.05 eV at +2 and 0.00 eV at 0."], "on DD-RSH-CAM": ["Our DFT code then relaxed the perfect cell and two of the defect's structures in DD-RSH-CAM, on the same lattice but without dispersion forces. The perfect cell's atoms hardly moved. The valence-band top is the perfect cell's highest level, moved by DD-RSH-CAM's step from its k-point to the true top, and the gap of 1.5 eV is DD-RSH-CAM's by our DFT code. DD-RSH-CAM's share of exact exchange falls from 100% at short range to 10% at long range, which is the inverse of the crystal's electronic permittivity, and is half way between at 0.4 Å.", "At each structure's end our DFT code searched for a lower electronic state, with the net spin free. The atoms were held in that search, so it can miss a state that is lower only once they have moved. For the states that count it found none more than 0.03 eV lower.", "With r²SCAN+rVV10, VASP also relaxed the states that are stable or nearly so in a larger supercell, of 128 atoms whose images lie 16.6 Å apart, and corrected them likewise. That changed their energies by 0.00 eV at 0. In that cell they and the perfect crystal were last relaxed with four k-points in place of one, which by itself changed their energies by up to 0.01 eV. DD-RSH-CAM wasn't run in that cell, and its energies at those charges are given the same changes. Any other charge takes the change of the nearest one that was repeated.", "The defect is neutral at every Fermi level, with no level found in the gap. No positive state was found to be stable in the gap. No negative state was found to be stable in the gap.", "Counting from the valence-band top, the study from r²SCAN+rVV10's energies, in HSE06's gap of 1.4 eV, has no level in the gap.", "At a charge of 0, it has 4 P at 2.67 to 2.69 Å, where In had 4 P at 2.55 Å.", "The defect's own relaxation in DD-RSH-CAM gained 0.02 eV at +2 and 0.00 eV at 0."]}, "run_times": ["HSE06 single point, with a search for lower states, in our DFT code (54 atoms): 11 s on one H200.", "HSE06 relaxation, with a search for lower states, in our DFT code, 3 runs (54 atoms): 12 to 15 s each on one H200.", "HSE06 band edges of the host in our DFT code (2 atoms): 15 s on 16 vCPUs (Intel Xeon).", "DD-RSH-CAM single point, with a search for lower states, in our DFT code (54 atoms): 16 s on one H200.", "DD-RSH-CAM relaxation, with a search for lower states, in our DFT code, 3 runs (54 atoms): 18 to 25 s each on one H200.", "DD-RSH-CAM band edges of the host in our DFT code (2 atoms): 9 s on 16 vCPUs (AMD EPYC).", "HSE06 single point of a reference in our DFT code, 2 runs (1 to 2 atoms): 19 to 26 s each on 8 vCPUs (AMD EPYC).", "r²SCAN+rVV10 single point, with a search for lower states, in our DFT code, 2 runs (54 atoms): 47 s each on 8 vCPUs (AMD EPYC).", "r²SCAN+rVV10 single point of a reference in our DFT code, 2 runs (1 to 2 atoms): 5 to 6 s each on 8 vCPUs (AMD EPYC)."]}